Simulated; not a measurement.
{"formula": "InAl2As3", "space_group": "Cc", "property": "surface energy and band edges", "of": {"face": "(0 0 1)", "terminations": ["2 As, with As at 0.14 Å beneath it as cut", "InAl2, with As at 0.74 Å beneath it as cut"]}, "method": {"name": "r²SCAN+rVV10 on a slab", "program": "dft"}, "notes": ["The cut breaks 4.6 Al–As (2.46 to 2.47 Å) and 2.3 In–As (2.61 Å) bonds per nm², for the two new faces together.", "The slab's two sides differ, so its energy and stress are their means, and any pair of numbers is in the order of the terminations.", "The slab is bare and stoichiometric. A learned potential (PET-OMat) chose its cut.", "The remaining notes are on the crystal's structure and ground state.", "The gap in r²SCAN+rVV10 is typically 20 to 30% too narrow, by our tests."], "caution": "Some of these results are doubtful; see the notes after them.", "structure": {"cell": {"a": 7.094, "b": 12.304, "c": 7.09, "beta": 109.35}, "sites": [["In", "4a", 0, 0.0862, 0], ["Al", "4a", 0.0007, 0.2534, 0.5007], ["Al", "4a", 0.0006, 0.4172, 1], ["As", "4a", 0.1075, 0.4178, 0.3675], ["As", "4a", 0.1329, 0.2605, 0.8693], ["As", "4a", 0.1367, 0.0926, 0.3901]], "relaxed_in": "r²SCAN+rVV10", "starting_structure": "a calculated one from the Alexandria database", "slab": {"atoms": 36, "thickness_A": 20.1, "surface_cell": {"a": 7.09, "b": 7.1, "gamma": 60.0}}}, "values": {"mean_surface_energy_J_per_m2": null, "ionisation_energy_eV": null, "electron_affinity_eV": null}, "ground_state": {"method": "r²SCAN+rVV10", "program": "dft", "energy_above_hull_meV_per_atom": 3, "magnetic_order": "none"}, "notes_on_the_results": {"notes": ["As cut, the slab has an electric field inside, from a polar cut or from charge that passes between its sides, and it wasn't relaxed. Another termination of this face needn't have one. Such a field tilts a slab's levels, and makes its energy depend on its thickness. So its figures are unreliable, and none is given as a value."], "on_the_method": {"known_error": "None applies, since it gives no value."}}, "run_times": {"this_property": ["The learned potential PET-OMat, first guess at the structure, which DFT may not use (12 atoms): 8 s on 4 vCPUs (Intel Xeon).", "The learned potential PET-OMat, screening and relaxations of candidate slabs, 5 runs (at most 128 atoms): from 70 s (1 face) to 5.9 min (14 faces) on 16 vCPUs (AMD EPYC), summing to 12 min.", "r²SCAN+rVV10 relaxation in a fixed cell (24 atoms, 9 k-points, cell with vacuum, 4 steps): 99 s on 4 vCPUs (Intel Xeon Platinum 8259CL).", "r²SCAN+rVV10 relaxation in a fixed cell, 3 runs (cell with vacuum, 5 steps): from 37 s (36 atoms, 9 k-points) to 1.8 min (96 atoms, 4 k-points) on 16 vCPUs (AMD EPYC), summing to 3.2 min.", "r²SCAN+rVV10 single point, 7 runs: from 13 s (12 atoms, 36 k-points) to 23 s (12 atoms, 45 k-points) on 4 vCPUs, summing to 2.3 min.", "r²SCAN+rVV10 single point, 19 runs: from 19 s (36 atoms, 9 k-points, cell with vacuum) to 2.6 min (36 atoms, 64 k-points, cell with vacuum) on 16 vCPUs (AMD EPYC), summing to 18 min.", "r²SCAN+rVV10 single point with band energies, 2 runs (cell with vacuum): 42 s (36 atoms, 9 k-points, bands at 20 k-points) and 3.5 min (96 atoms, 4 k-points, bands at 12 k-points) on 16 vCPUs (AMD EPYC).", "r²SCAN+rVV10 single point with band energies, 2 runs (12 atoms, bands at 1 k-point): 14 s (3×3×3 k-mesh) and 16 s (36 k-points) on 4 vCPUs (AMD EPYC).", "HSE06 single point with band energies (12 atoms, 36 k-points, bands at 2 k-points): 38 s on 16 vCPUs (AMD EPYC).", "HSE06 single point, 2 runs (cell with vacuum): 3.4 min (24 atoms, 4 k-points) and 19 min (60 atoms, 2 k-points) on 16 vCPUs (AMD EPYC).", "Together these used 16 vCPU-hours.", "These runs were for 8 cuts of its faces together."]}}